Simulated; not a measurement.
{"formula": "InCrCl4", "space_group": "C2/c", "property": "effective masses", "method": {"name": "r²SCAN+U+rVV10 without spin–orbit coupling or phonons, as the bare bands' conductivity masses, averaged over each edge's carriers at 300 K", "program": "The DFT code and BoltzTraP2 26.3.1", "known_error": "We have no test on magnets, whose masses depend strongly on the functional and the U."}, "notes": ["A carrier's mass is the harmonic mean over directions.", "The distance to the next band is the least at one k-point, among the states within 0.1 eV of the edge.", "A density-of-states mass is that of one band with both spins which would hold as many carriers.", "Spin–orbit coupling on its heavy atoms can change the masses markedly.", "The moments are held in their order, which a real crystal may have lost at 300 K. Another order, even of nearly the same energy, can halve or double a heavy mass.", "These masses can depend strongly on the U, and with the same U two codes differed by a quarter in one of our tests. Real carriers in such a crystal may hop as small polarons, which are left out.", "Coordinates of k are in the reciprocal axes of the conventional cell.", "The remaining notes are on the crystal's structure and ground state.", "In our tests on five chlorides and bromides, the gap in r²SCAN with a U was up to 1.5 eV too narrow.", "r²SCAN+U+rVV10 can choose the wrong magnetic order, or give one to a crystal that really has none."], "caution": "Some of these results are doubtful; see the notes after them.", "structure": {"cell": {"a": 9.118, "b": 12.738, "c": 5.936, "beta": 114.53}, "sites": [["In", "4e", 0, 0.1521, 0.25], ["Cr", "4e", 0, 0.5727, 0.25], ["Cl", "8f", 0.1634, 0.4415, 0.177], ["Cl", "8f", 0.1547, 0.2965, 0.6862]], "relaxed_in": "r²SCAN+U+rVV10 (U = 1 eV on Cr)", "starting_structure": "a calculated one from the Alexandria database"}, "values": {"electron_mass_mₑ": 2.4, "electron_masses_by_direction_mₑ": {"at 7° from the normal to the bc plane": 1.9, "along b": 2.0, "at 7° from c": 4.4}, "electron_density_of_states_mass_mₑ": 3.6, "effective_density_of_conduction_states_at_300_K_per_cm3": 1.7e+20, "conduction_bottom_at": "zone-boundary point k = (0.5, 0.5, −0.5)", "distance_to_the_next_conduction_band_of_its_spin_eV": 0.01, "distance_to_the_conduction_bottom_of_the_other_spin_eV": 1.07, "hole_mass_mₑ": 2.1, "hole_masses_by_direction_mₑ": {"at 8° from [101]": 1.2, "along b": 2.3, "at 18° from [10−1]": 5.7}, "hole_density_of_states_mass_mₑ": 2.3, "effective_density_of_valence_states_at_300_K_per_cm3": 8.9e+19, "valence_top_at": "Γ", "distance_to_the_next_valence_band_of_its_spin_eV": 0.57, "distance_to_the_valence_top_of_the_other_spin_eV": 0.1}, "ground_state": {"method": "r²SCAN+U+rVV10", "program": "dft", "energy_above_hull_meV_per_atom": 61, "magnetic_order": "ferromagnetic", "kind_of_order_is_decided_in_this_method": false}, "notes_on_the_results": {"notes": ["HSE06 puts the conduction bottom at Γ, so the electrons' masses may differ from these.", "The remaining notes are on the crystal's structure and ground state.", "The crystal's relaxation moved far from the starting structure.", "The magnetic order is undecided, since the lowest states are too close to rank with confidence.", "The gap depends on the order: in r²SCAN+U+rVV10 and on the same k-points, another state, with opposed spins and no net moment, has a gap that is 0.13 eV wider."]}, "run_times": {"this_property": ["r²SCAN+U+rVV10 single point with band energies, 6 runs (12 atoms, 160 k-points, spin-polarised): from 7 s (bands at 1 k-point) to 52 s (bands at 260 k-points) on 16 vCPUs, summing to 3.2 min.", "BoltzTraP2, band interpolation and Boltzmann transport (12 atoms, 8 bands, 563 irreducible k-points): 7 s on 4 vCPUs (Intel Xeon).", "Together these used 51 vCPU-minutes."]}}